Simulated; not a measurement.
{"formula": "Zn5SeS4", "space_group": "P3m1", "property": "Seebeck coefficient against doping and temperature", "of": {"carriers": "electrons"}, "method": {"name": "Boltzmann equation at a constant relaxation time, on r²SCAN's bands with spin–orbit coupling", "program": "The DFT code and BoltzTraP2 26.3.1", "known_error": "In our only tests with gaps over 1 eV in r²SCAN, on three oxides and TiCoSb, whose gaps reach 2.2 eV, it fell short of all 14 measured coefficients, typically by a third. Our checks add no k-points between the lines that a note describes, so a value can occasionally be off by several times what they show, above all where many bands cross near an edge, as in a supercell."}, "notes": ["Each mass is that of one parabolic band with as many electrons and the same conductivity or Seebeck coefficient.", "The values without an axis are for grains of all orientations side by side.", "While one sign of carrier conducts, the coefficient depends on how the relaxation time changes with energy, and not on its length. The second set of values has scattering in proportion to the density of states, which in doped crystals missed measurements by more, nearly always falling short, and sometimes had the wrong sign.", "The highest power factor is sought among the dopings of 10¹⁷ to 10²¹ per cm³ that give the coefficient the carriers' own sign, and leave the Fermi level within 0.5 eV of the gap.", "Doping only moves the Fermi level in the static crystal's bands, which is crude at 10²¹ per cm³. Phonon drag and polarons are left out, and whether the crystal can be so doped or so heated isn't calculated.", "The remaining notes are on the crystal's structure and ground state.", "The gap in r²SCAN is typically 20 to 30% too narrow, by our tests."], "caution": "Some of these results are doubtful; see the notes after them.", "structure": {"cell": {"a": 3.845, "c": 31.56}, "sites": [["Zn", "1a", 0, 0, 0], ["Zn", "1a", 0, 0, 0.1965], ["Zn", "1a", 0, 0, 0.3933], ["Zn", "1a", 0, 0, 0.59], ["Zn", "1a", 0, 0, 0.7951], ["Zn", "1b", "1/3", "2/3", 0.0982], ["Zn", "1b", "1/3", "2/3", 0.2949], ["Zn", "1b", "1/3", "2/3", 0.4916], ["Zn", "1b", "1/3", "2/3", 0.688], ["Zn", "1b", "1/3", "2/3", 0.8929], ["Se", "1a", 0, 0, 0.7173], ["Se", "1a", 0, 0, 0.9222], ["S", "1a", 0, 0, 0.1224], ["S", "1a", 0, 0, 0.3191], ["S", "1a", 0, 0, 0.5158], ["S", "1b", "1/3", "2/3", 0.024], ["S", "1b", "1/3", "2/3", 0.2208], ["S", "1b", "1/3", "2/3", 0.4175], ["S", "1b", "1/3", "2/3", 0.6142], ["S", "1b", "1/3", "2/3", 0.8191]], "relaxed_in": "r²SCAN", "starting_structure": "a calculated one from the Alexandria database"}, "values": {"net_doping_per_cm3": [1e+18, 1e+19, 1e+20, 1e+21], "seebeck_coefficient_microvolt_per_K": {"300 K": [-280, -110, -31, null], "600 K": [-367, -180, -60, null], "900 K": [-422, -230, -87, null]}, "seebeck_coefficient_with_scattering_by_density_of_states_microvolt_per_K": {"300 K": [-235, -75, -14, null], "600 K": [-317, -134, -27, null], "900 K": [-367, -177, -41, null]}, "seebeck_coefficient_by_axis_microvolt_per_K": {"a": {"300 K": [-281, -112, -29, null], "600 K": [-371, -185, -58, null], "900 K": [-426, -234, -86, null]}, "c": {"300 K": [-279, -106, -36, null], "600 K": [-358, -169, -66, null], "900 K": [-412, -222, -90, null]}}, "conductivity_over_relaxation_time_1e18_per_ohm_m_s": {"300 K": [0.14, 1.4, 10, null], "600 K": [0.13, 1.3, 10, null], "900 K": [0.12, 1.2, 9.8, null]}, "conductivity_over_relaxation_time_by_axis_1e18_per_ohm_m_s": {"a": {"300 K": [0.14, 1.3, 11, null], "600 K": [0.13, 1.3, 10, null], "900 K": [0.12, 1.2, 10, null]}, "c": {"300 K": [0.16, 1.5, 9.4, null], "600 K": [0.14, 1.3, 9.3, null], "900 K": [0.12, 1.2, 9.1, null]}}, "fermi_level_above_the_conduction_band_bottom_eV": {"300 K": [-0.01, 0.08, 0.36, null], "600 K": [-0.09, 0.05, 0.35, null], "900 K": [-0.19, 0.01, 0.34, null]}, "conductivity_mass_in_electron_masses": {"300 K": [0.2, 0.21, 0.28, null], "600 K": [0.21, 0.22, 0.28, null], "900 K": [0.23, 0.24, 0.29, null]}, "seebeck_mass_in_electron_masses": {"300 K": [0.19, 0.19, 0.22, null], "600 K": [0.19, 0.19, 0.22, null], "900 K": [0.19, 0.19, 0.22, null]}, "highest_power_factor_over_relaxation_time_1e10_W_per_m_K2_s": {"300 K": 1.7, "600 K": 4.2, "900 K": 7.7}, "doping_at_that_power_factor_per_cm3": {"300 K": 7e+18, "600 K": 2e+19, "900 K": 5e+19}, "seebeck_coefficient_at_that_power_factor_microvolt_per_K": {"300 K": -137, "600 K": -149, "900 K": -120}, "gap_of_these_bands_eV": 2.06}, "ground_state": {"method": "r²SCAN", "program": "dft", "energy_above_hull_meV_per_atom": 11, "magnetic_order": "none"}, "notes_on_the_results": {"notes": ["The bands have a gap of 2.06 eV, against a gap of 2.17 eV without spin–orbit coupling.", "The sums count the calculated bands' states within 1.2 eV of the band edges, with BoltzTraP2's limit on the Fermi function's argument (fd._FD_XMAX) set to 60. For the second set, our script finds the mean squared velocity at each energy in bins of 0.005 meV, on up to eight randomly shifted k-meshes.", "BoltzTraP2 interpolated the bands from 225 k-points that symmetry leaves distinct, and misses further points near the edges by about 1 meV. The crystal's lattice planes lie up to 31.6 Å apart, so each k-point near a band edge was put on a line of 16 across the zone, at right angles to those planes. As a check, the sums were repeated with lines of half as many, and with a Fourier series that is smoother from one line to the next, each time with other random shifts. That changes the given tables of Seebeck coefficients and conductivities by 4% or less, with a coefficient's size taken as at least 86 μV/K and at most 500.", "A null Seebeck coefficient at one doping is where the Fermi level would lie over 0.5 eV beyond the gap, which wasn't calculated.", "The remaining notes are on the crystal's structure and ground state.", "Another structure of this formula, one from the Materials Project in space group I-4m2, lies 5 meV per atom below the crystal."]}, "run_times": {"this_property": ["r²SCAN+SOC single point with band energies, 4 runs (20 atoms, 36 k-points): from 16 s (bands at 3 k-points) to 55 s (bands at 38 k-points) on 16 vCPUs (AMD EPYC), summing to 2.2 min.", "r²SCAN+SOC single point with band energies (20 atoms, 36 k-points, bands at 186 k-points): 2.9 min on 16 vCPUs (Intel Xeon).", "BoltzTraP2, band interpolation and Boltzmann transport, 3 runs (20 atoms, 42 bands): from 51 s (121 irreducible k-points) to 3.1 min (225 irreducible k-points) on 4 vCPUs (AMD EPYC), summing to 6.5 min.", "Together these used 1.8 vCPU-hours."]}}